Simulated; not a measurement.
{"material": "amorphous Sn₀.₇Hf₀.₃O₂ on GaN", "family": "amorphous insulators on GaN and silicon carbide", "design": {"channel": "GaN", "host": "Sn", "guest": "Hf", "share": 0.3, "nitrogen": 0}, "what": "one periodic stack of amorphous Sn₀.₇Hf₀.₃O₂ and GaN(0001), with two interfaces", "formula": "Ga120Hf11Sn26H18N120O83", "method": "Quenched from the melt with the learned potential PET-MAD, and partly relaxed in r²SCAN with the channel's inner planes held. The barriers use this stack's line-up, HSE06 edges for the channel, and dielectric-dependent PBE0 edges for the vibrating glass. The channel is two mirrored halves, whose backs are capped with hydrogen and face each other across a gap.", "check_against_measurements": {"summary": "Barriers for holes were compared with 18 photoemission values from three groups, mostly of simple oxides on GaN. A change of insulator within one group's values was 0.63 eV off, against 1.03 eV for predicting no change, but among the metal oxides alone it was hardly better than predicting no change. Barriers for electrons failed the same check (1.6 eV off, no better than no change), and oxynitrides, the interface's own dipole and the other properties are unchecked.", "properties": {"barrier for holes": {"bar": "missed, with an error in a change of 0.63 eV, where 0.5 was allowed and predicting no change gives 1.03", "least_change_taken_as_resolved": "0.65 eV"}}, "failed": {"barrier for electrons": "an error in a change of 1.63 eV, against a bar of 0.50 and 1.60 for predicting no change"}}, "known_limit": "Against 12 measured cases on GaN and SiC, ten of this method's conduction edges were within about 0.8 eV, as often high as low. MgO's was about 3 eV too low, and that of an oxide of Al and Ti 1.5 eV too high. So a change in the barrier for electrons between insulators was no better than predicting none.", "caveats": ["By our own rule, a cell is partly crystallised if its cations' strongest Bragg peak is over half a perfect crystal's. Glassy ones have 0.15 to 0.4 of it, and some lie between.", "The hybrid's gaps of these glasses can miss those of real films by about 2 eV either way. Silica's is 9.9 eV against a measured 8.9 (Afanas'ev and Stesmans, 2000), and MgO's barriers on GaN are 2.3 eV for holes and 0.1 for electrons, against a measured 1.2 and 2.8 (Supardan and colleagues, 2019)."], "quench_ps": 14.1, "partly_crystallised": false, "strongest_bragg_peak_of_the_cations": 0.257, "barriers_ev": {"electrons": -0.187, "holes": 0.954}, "r2scan_gap_at_one_k_point_ev": 2.331, "largest_force_left_ev_angstrom": 0.097, "structure_from_learned_potential": {"lattice_angstrom": [[9.567, 5.524, 0.0], [-9.567, 5.524, 0.0], [0.0, 0.0, 46.445]], "sites_fractional": [["Ga", 0.9958, 0.4984, 0.6024], ["Ga", 0.1639, 0.8342, 0.6031], ["Ga", 0.0001, 0.0026, 0.6044], ["Ga", 0.1631, 0.3361, 0.6059], ["Ga", 0.3357, 0.6689, 0.6042], ["Ga", 0.3317, 0.1683, 0.605], ["Ga", 0.5002, 0.5055, 0.6036], ["Ga", 0.6652, 0.838, 0.6046], ["Ga", 0.4966, 0.0015, 0.6054], ["Ga", 0.6643, 0.336, 0.6039], ["Ga", 0.8336, 0.6705, 0.6041], ["Ga", 0.8288, 0.1681, 0.6038], ["N", 0.1655, 0.6662, 0.5906], ["N", 0.3308, 0.0014, 0.5906], ["N", 0.1674, 0.1715, 0.591], ["N", 0.3319, 0.501, 0.5906], ["N", 0.4998, 0.8373, 0.5902], ["N", 0.4975, 0.3364, 0.5905], ["N", 0.6679, 0.672, 0.5907], ["N", 0.8318, 0.0019, 0.5906], ["N", 0.6606, 0.168, 0.5905], ["N", 0.8314, 0.503, 0.59], ["N", 0.9982, 0.8341, 0.5897], ["N", 0.9969, 0.3334, 0.5896], ["Ga", 0.1669, 0.6667, 0.5484], ["Ga", 0.3335, 0.0006, 0.5486], ["Ga", 0.1671, 0.1677, 0.5489], ["Ga", 0.3326, 0.4997, 0.5486], ["Ga", 0.5001, 0.8341, 0.5485], ["Ga", 0.4994, 0.3335, 0.5485], ["Ga", 0.667, 0.6676, 0.5484], ["Ga", 0.8332, 0.0001, 0.5486], ["Ga", 0.6656, 0.1666, 0.5485], ["Ga", 0.833, 0.5005, 0.5481], ["Ga", 0.9997, 0.8335, 0.5481], ["Ga", 1.0, 0.333, 0.5481], ["N", 0.0, 0.5, 0.5344], ["N", 0.1667, 0.8333, 0.5344], ["N", 0.0, 0.0, 0.5344], ["N", 0.1667, 0.3333, 0.5344], ["N", 0.3333, 0.6667, 0.5344], ["N", 0.3333, 0.1667, 0.5344], ["N", 0.5, 0.5, 0.5344], ["N", 0.6667, 0.8333, 0.5344], ["N", 0.5, 0.0, 0.5344], ["N", 0.6667, 0.3333, 0.5344], ["N", 0.8333, 0.6667, 0.5344], ["N", 0.8333, 0.1667, 0.5344], ["Ga", 0.0, 0.5, 0.4923], ["Ga", 0.1667, 0.8333, 0.4923], ["Ga", 0.0, 0.0, 0.4923], ["Ga", 0.1667, 0.3333, 0.4923], ["Ga", 0.3333, 0.6667, 0.4923], ["Ga", 0.3333, 0.1667, 0.4923], ["Ga", 0.5, 0.5, 0.4923], ["Ga", 0.6667, 0.8333, 0.4923], ["Ga", 0.5, 0.0, 0.4923], ["Ga", 0.6667, 0.3333, 0.4923], ["Ga", 0.8333, 0.6667, 0.4923], ["Ga", 0.8333, 0.1667, 0.4923], ["N", 0.1667, 0.6667, 0.4785], ["N", 0.3333, 1.0, 0.4785], ["N", 0.1667, 0.1667, 0.4785], ["N", 0.3333, 0.5, 0.4785], ["N", 0.5, 0.8333, 0.4785], ["N", 0.5, 0.3333, 0.4785], ["N", 0.6667, 0.6667, 0.4785], ["N", 0.8333, 1.0, 0.4785], ["N", 0.6667, 0.1667, 0.4785], ["N", 0.8333, 0.5, 0.4785], ["N", 0.0, 0.8333, 0.4785], ["N", 1.0, 0.3333, 0.4785], ["Ga", 0.1667, 0.6667, 0.4363], ["Ga", 0.3333, 1.0, 0.4363], ["Ga", 0.1667, 0.1667, 0.4363], ["Ga", 0.3333, 0.5, 0.4363], ["Ga", 0.5, 0.8333, 0.4363], ["Ga", 0.5, 0.3333, 0.4363], ["Ga", 0.6667, 0.6667, 0.4363], ["Ga", 0.8333, 1.0, 0.4363], ["Ga", 0.6667, 0.1667, 0.4363], ["Ga", 0.8333, 0.5, 0.4363], ["Ga", 0.0, 0.8333, 0.4363], ["Ga", 1.0, 0.3333, 0.4363], ["N", 0.0, 0.5, 0.4226], ["N", 0.1667, 0.8333, 0.4226], ["N", 0.0, 0.0, 0.4226], ["N", 0.1667, 0.3333, 0.4226], ["N", 0.3333, 0.6667, 0.4226], ["N", 0.3333, 0.1667, 0.4226], ["N", 0.5, 0.5, 0.4226], ["N", 0.6667, 0.8333, 0.4226], ["N", 0.5, 0.0, 0.4226], ["N", 0.6667, 0.3333, 0.4226], ["N", 0.8333, 0.6667, 0.4226], ["N", 0.8333, 0.1667, 0.4226], ["Ga", 0.0, 0.5, 0.3804], ["Ga", 0.1667, 0.8333, 0.3804], ["Ga", 0.0, 0.0, 0.3804], ["Ga", 0.1667, 0.3333, 0.3804], ["Ga", 0.3333, 0.6667, 0.3804], ["Ga", 0.3333, 0.1667, 0.3804], ["Ga", 0.5, 0.5, 0.3804], ["Ga", 0.6667, 0.8333, 0.3804], ["Ga", 0.5, 0.0, 0.3804], ["Ga", 0.6667, 0.3333, 0.3804], ["Ga", 0.8333, 0.6667, 0.3804], ["Ga", 0.8333, 0.1667, 0.3804], ["N", 0.1667, 0.6667, 0.3666], ["N", 0.3333, 1.0, 0.3666], ["N", 0.1667, 0.1667, 0.3666], ["N", 0.3333, 0.5, 0.3666], ["N", 0.5, 0.8333, 0.3666], ["N", 0.5, 0.3333, 0.3666], ["N", 0.6667, 0.6667, 0.3666], ["N", 0.8333, 1.0, 0.3666], ["N", 0.6667, 0.1667, 0.3666], ["N", 0.8333, 0.5, 0.3666], ["N", 0.0, 0.8333, 0.3666], ["N", 1.0, 0.3333, 0.3666], ["H", 0.3333, 1.0, 0.3447], ["H", 0.1667, 0.1667, 0.3447], ["H", 0.3333, 0.5, 0.3447], ["H", 0.5, 0.8333, 0.3447], ["H", 0.6667, 0.6667, 0.3447], ["H", 0.6667, 0.1667, 0.3447], ["H", 0.8333, 0.5, 0.3447], ["H", 0.0, 0.8333, 0.3447], ["H", 1.0, 0.3333, 0.3447], ["Ga", 0.0068, 0.5047, 0.9994], ["Ga", 0.1736, 0.8351, 0.9972], ["Ga", 0.0038, 0.0043, 0.9997], ["Ga", 0.173, 0.3409, 0.9976], ["Ga", 0.3427, 0.6724, 0.0004], ["Ga", 0.3362, 0.1676, 0.0018], ["Ga", 0.5036, 0.4997, 0.0005], ["Ga", 0.6752, 0.8399, 0.0015], ["Ga", 0.5081, 0.0041, 0.9999], ["Ga", 0.6712, 0.3337, 0.0027], ["Ga", 0.8361, 0.6701, 0.999], ["Ga", 0.8409, 0.1705, 0.0001], ["N", 0.1742, 0.6719, 0.0129], ["N", 0.3369, 1.0, 0.0135], ["N", 0.1702, 0.1724, 0.0132], ["N", 0.3385, 0.5032, 0.0135], ["N", 0.5069, 0.8369, 0.0146], ["N", 0.5031, 0.3339, 0.0147], ["N", 0.6696, 0.6678, 0.0135], ["N", 0.8408, 0.0041, 0.015], ["N", 0.6744, 0.1698, 0.0146], ["N", 0.8384, 0.5049, 0.0136], ["N", 0.0058, 0.8356, 0.0122], ["N", 0.0087, 0.3411, 0.0138], ["Ga", 0.1677, 0.6678, 0.0552], ["Ga", 0.3335, 0.999, 0.0555], ["Ga", 0.1665, 0.1679, 0.0555], ["Ga", 0.3332, 0.4999, 0.0555], ["Ga", 0.5008, 0.8338, 0.0561], ["Ga", 0.5002, 0.3335, 0.0565], ["Ga", 0.6672, 0.6667, 0.0557], ["Ga", 0.8346, 0.0009, 0.0563], ["Ga", 0.6678, 0.1664, 0.0561], ["Ga", 0.8347, 0.5013, 0.0557], ["Ga", 0.0012, 0.8337, 0.0549], ["Ga", 0.0016, 0.3347, 0.0554], ["N", 0.0, 0.5, 0.0697], ["N", 0.1667, 0.8333, 0.0697], ["N", 0.0, 0.0, 0.0697], ["N", 0.1667, 0.3333, 0.0697], ["N", 0.3333, 0.6667, 0.0697], ["N", 0.3333, 0.1667, 0.0697], ["N", 0.5, 0.5, 0.0697], ["N", 0.6667, 0.8333, 0.0697], ["N", 0.5, 0.0, 0.0697], ["N", 0.6667, 0.3333, 0.0697], ["N", 0.8333, 0.6667, 0.0697], ["N", 0.8333, 0.1667, 0.0697], ["Ga", 0.0, 0.5, 0.1118], ["Ga", 0.1667, 0.8333, 0.1118], ["Ga", 0.0, 0.0, 0.1118], ["Ga", 0.1667, 0.3333, 0.1118], ["Ga", 0.3333, 0.6667, 0.1118], ["Ga", 0.3333, 0.1667, 0.1118], ["Ga", 0.5, 0.5, 0.1118], ["Ga", 0.6667, 0.8333, 0.1118], ["Ga", 0.5, 0.0, 0.1118], ["Ga", 0.6667, 0.3333, 0.1118], ["Ga", 0.8333, 0.6667, 0.1118], ["Ga", 0.8333, 0.1667, 0.1118], ["N", 0.1667, 0.6667, 0.1256], ["N", 0.3333, 1.0, 0.1256], ["N", 0.1667, 0.1667, 0.1256], ["N", 0.3333, 0.5, 0.1256], ["N", 0.5, 0.8333, 0.1256], ["N", 0.5, 0.3333, 0.1256], ["N", 0.6667, 0.6667, 0.1256], ["N", 0.8333, 1.0, 0.1256], ["N", 0.6667, 0.1667, 0.1256], ["N", 0.8333, 0.5, 0.1256], ["N", 0.0, 0.8333, 0.1256], ["N", 1.0, 0.3333, 0.1256], ["Ga", 0.1667, 0.6667, 0.1678], ["Ga", 0.3333, 1.0, 0.1678], ["Ga", 0.1667, 0.1667, 0.1678], ["Ga", 0.3333, 0.5, 0.1678], ["Ga", 0.5, 0.8333, 0.1678], ["Ga", 0.5, 0.3333, 0.1678], ["Ga", 0.6667, 0.6667, 0.1678], ["Ga", 0.8333, 1.0, 0.1678], ["Ga", 0.6667, 0.1667, 0.1678], ["Ga", 0.8333, 0.5, 0.1678], ["Ga", 0.0, 0.8333, 0.1678], ["Ga", 1.0, 0.3333, 0.1678], ["N", 0.0, 0.5, 0.1815], ["N", 0.1667, 0.8333, 0.1815], ["N", 0.0, 0.0, 0.1815], ["N", 0.1667, 0.3333, 0.1815], ["N", 0.3333, 0.6667, 0.1815], ["N", 0.3333, 0.1667, 0.1815], ["N", 0.5, 0.5, 0.1815], ["N", 0.6667, 0.8333, 0.1815], ["N", 0.5, 0.0, 0.1815], ["N", 0.6667, 0.3333, 0.1815], ["N", 0.8333, 0.6667, 0.1815], ["N", 0.8333, 0.1667, 0.1815], ["Ga", 0.0, 0.5, 0.2237], ["Ga", 0.1667, 0.8333, 0.2237], ["Ga", 0.0, 0.0, 0.2237], ["Ga", 0.1667, 0.3333, 0.2237], ["Ga", 0.3333, 0.6667, 0.2237], ["Ga", 0.3333, 0.1667, 0.2237], ["Ga", 0.5, 0.5, 0.2237], ["Ga", 0.6667, 0.8333, 0.2237], ["Ga", 0.5, 0.0, 0.2237], ["Ga", 0.6667, 0.3333, 0.2237], ["Ga", 0.8333, 0.6667, 0.2237], ["Ga", 0.8333, 0.1667, 0.2237], ["N", 0.1667, 0.6667, 0.2375], ["N", 0.3333, 1.0, 0.2375], ["N", 0.1667, 0.1667, 0.2375], ["N", 0.3333, 0.5, 0.2375], ["N", 0.5, 0.8333, 0.2375], ["N", 0.5, 0.3333, 0.2375], ["N", 0.6667, 0.6667, 0.2375], ["N", 0.8333, 1.0, 0.2375], ["N", 0.6667, 0.1667, 0.2375], ["N", 0.8333, 0.5, 0.2375], ["N", 0.0, 0.8333, 0.2375], ["N", 1.0, 0.3333, 0.2375], ["H", 0.3333, 1.0, 0.2594], ["H", 0.1667, 0.1667, 0.2594], ["H", 0.3333, 0.5, 0.2594], ["H", 0.5, 0.8333, 0.2594], ["H", 0.6667, 0.6667, 0.2594], ["H", 0.6667, 0.1667, 0.2594], ["H", 0.8333, 0.5, 0.2594], ["H", 0.0, 0.8333, 0.2594], ["H", 1.0, 0.3333, 0.2594], ["O", 0.3826, 0.8613, 0.9139], ["O", 0.8955, 0.0751, 0.846], ["O", 0.7269, 0.5841, 0.7998], ["Sn", 0.1615, 0.0913, 0.7603], ["Hf", 0.4987, 0.1344, 0.7802], ["Sn", 0.1744, 0.0013, 0.9366], ["O", 0.2968, 0.5273, 0.7363], ["O", 0.0092, 0.201, 0.6975], ["Sn", 0.2848, 0.7685, 0.7807], ["O", 0.9828, 0.498, 0.6435], ["O", 0.5131, 0.3002, 0.8624], ["O", 0.6687, 0.3412, 0.9626], ["Hf", 0.4937, 0.6964, 0.7437], ["Hf", 0.2213, 0.8941, 0.8396], ["O", 0.0113, 0.4222, 0.7575], ["O", 0.9872, 0.785, 0.8414], ["O", 0.8323, 0.3454, 0.6934], ["Sn", 0.9525, 0.7116, 0.8809], ["O", 0.6662, 0.2213, 0.7518], ["O", 0.8896, 0.1836, 0.9631], ["O", 0.1427, 0.7085, 0.814], ["O", 0.339, 0.161, 0.9617], ["O", 0.4827, 0.9889, 0.6452], ["O", 0.3534, 0.3484, 0.695], ["Sn", 0.7785, 0.6744, 0.7593], ["O", 0.841, 0.8369, 0.6905], ["O", 0.1765, 0.1558, 0.9135], ["Hf", 0.0201, 0.1944, 0.9344], ["Hf", 0.8133, 0.5, 0.672], ["Hf", 0.0129, 0.5633, 0.7294], ["O", 0.339, 0.6826, 0.6436], ["O", 0.0036, 0.6592, 0.6878], ["O", 0.5508, 0.5696, 0.7648], ["Sn", 0.827, 0.1162, 0.8813], ["O", 0.1868, 0.8424, 0.956], ["O", 0.5371, 0.0103, 0.9619], ["Sn", 0.3724, 0.5277, 0.9341], ["Sn", 0.6142, 0.5059, 0.8761], ["Sn", 0.0134, 0.863, 0.6687], ["O", 0.718, 0.0211, 0.6965], ["O", 0.786, 0.513, 0.855], ["O", 0.1942, 0.3589, 0.957], ["Sn", 0.8572, 0.9964, 0.7212], ["O", 0.3531, 0.1319, 0.7552], ["Hf", 0.8491, 0.2496, 0.7799], ["O", 0.4018, 0.1344, 0.9094], ["O", 0.2093, 0.305, 0.8577], ["O", 0.1792, 0.981, 0.6919], ["O", 0.6691, 0.4254, 0.9127], ["O", 0.1642, 0.7769, 0.8799], ["O", 0.363, 0.1725, 0.6445], ["O", 0.8731, 0.003, 0.9119], ["O", 0.8095, 0.1789, 0.6422], ["Sn", 0.9696, 0.2998, 0.6656], ["O", 0.2406, 0.5592, 0.9112], ["O", 0.4256, 0.406, 0.9057], ["O", 0.1591, 0.2637, 0.7477], ["Sn", 0.8339, 0.5013, 0.9406], ["O", 0.6697, 0.3761, 0.6428], ["O", 0.9657, 0.7516, 0.7774], ["O", 0.7181, 0.8064, 0.743], ["O", 0.0301, 0.2787, 0.8013], ["O", 0.6466, 0.0055, 0.9051], ["Sn", 0.4976, 0.3116, 0.9379], ["O", 0.4131, 0.9724, 0.8533], ["Sn", 0.0883, 0.1683, 0.829], ["Sn", 0.539, 0.8629, 0.9389], ["Sn", 0.4856, 0.3514, 0.6672], ["Hf", 0.3587, 0.0234, 0.6767], ["O", 0.2021, 0.0559, 0.8535], ["O", 0.5284, 0.5537, 0.8441], ["O", 0.1523, 0.8217, 0.6432], ["O", 0.5146, 0.5212, 0.6437], ["O", 0.3092, 0.3506, 0.798], ["Sn", 0.1655, 0.6541, 0.6637], ["Sn", 0.9254, 0.6292, 0.8117], ["O", 0.1095, 0.4843, 0.6931], ["O", 0.6738, 0.1603, 0.8061], ["O", 0.7021, 0.8609, 0.9623], ["O", 0.5406, 0.3, 0.805], ["O", 0.0075, 0.5324, 0.9602], ["Sn", 0.6666, 0.1708, 0.7108], ["O", 0.8368, 0.6796, 0.6456], ["O", 0.3281, 0.6158, 0.7886], ["O", 0.8325, 0.5561, 0.7348], ["O", 0.837, 0.1135, 0.752], ["O", 0.6387, 0.8253, 0.6447], ["O", 0.1003, 0.0452, 0.8001], ["O", 0.5225, 0.2197, 0.6909], ["O", 0.8612, 0.4216, 0.809], ["Sn", 0.2007, 0.3646, 0.7089], ["O", 0.166, 0.7204, 0.7463], ["O", 0.819, 0.6642, 0.9583], ["O", 0.562, 0.7058, 0.9208], ["O", 0.0098, 0.9996, 0.6426], ["O", 0.0046, 0.849, 0.9148], ["Hf", 0.5117, 0.8654, 0.675], ["O", 0.4874, 0.4696, 0.9605], ["Sn", 0.1963, 0.4206, 0.7764], ["Sn", 0.5129, 0.4745, 0.805], ["Hf", 0.1863, 0.6947, 0.9197], ["O", 0.1458, 0.3555, 0.6443], ["O", 0.0055, 0.9646, 0.7365], ["Sn", 0.6884, 0.3114, 0.8358], ["O", 0.3681, 0.6839, 0.9604], ["O", 0.9684, 0.5789, 0.9081], ["O", 0.6583, 0.5222, 0.6887], ["O", 0.4695, 0.8489, 0.7589], ["O", 0.7646, 0.6915, 0.893], ["O", 0.5284, 0.7135, 0.6983], ["O", 0.6942, 0.1932, 0.8687], ["Hf", 0.8041, 0.8164, 0.9295], ["Sn", 0.5011, 0.0432, 0.8895], ["O", 0.3439, 0.9561, 0.7992], ["Sn", 0.6633, 0.6904, 0.6699], ["Sn", 0.3087, 0.2251, 0.8782], ["O", 0.4895, 0.9961, 0.7049], ["O", 0.0161, 0.0065, 0.9596], ["O", 0.3093, 0.8071, 0.6866], ["O", 0.9659, 0.276, 0.9035]]}, "structure_after_r2scan": {"lattice_angstrom": [[9.567, 5.524, 0.0], [-9.567, 5.524, 0.0], [0.0, 0.0, 46.445]], "sites_fractional": [["Ga", 0.9947, 0.4945, 0.6023], ["Ga", 0.1631, 0.8302, 0.6033], ["Ga", 0.9988, 0.999, 0.6043], ["Ga", 0.1616, 0.3316, 0.6054], ["Ga", 0.3344, 0.6652, 0.6042], ["Ga", 0.3305, 0.1639, 0.6049], ["Ga", 0.4984, 0.5006, 0.6034], ["Ga", 0.6643, 0.8339, 0.6044], ["Ga", 0.4955, 0.9973, 0.6053], ["Ga", 0.6631, 0.3324, 0.6037], ["Ga", 0.8328, 0.6665, 0.6039], ["Ga", 0.8278, 0.1645, 0.6037], ["N", 0.1645, 0.6629, 0.5906], ["N", 0.3298, 0.9974, 0.5907], ["N", 0.1664, 0.1673, 0.591], ["N", 0.3307, 0.4975, 0.5906], ["N", 0.4987, 0.8335, 0.5903], ["N", 0.4963, 0.3323, 0.5904], ["N", 0.6668, 0.6677, 0.5907], ["N", 0.8307, 0.9986, 0.5906], ["N", 0.6598, 0.1645, 0.5906], ["N", 0.8305, 0.4996, 0.5901], ["N", 0.9977, 0.8306, 0.5898], ["N", 0.9958, 0.3301, 0.5895], ["Ga", 0.1668, 0.6664, 0.5483], ["Ga", 0.3334, 0.0001, 0.5486], ["Ga", 0.167, 0.1672, 0.5488], ["Ga", 0.3325, 0.4993, 0.5486], ["Ga", 0.5, 0.8338, 0.5484], ["Ga", 0.4991, 0.3329, 0.5484], ["Ga", 0.6669, 0.6672, 0.5484], ["Ga", 0.833, 0.9997, 0.5485], ["Ga", 0.6654, 0.1661, 0.5485], ["Ga", 0.8329, 0.5002, 0.548], ["Ga", 0.9997, 0.8331, 0.5481], ["Ga", 0.9998, 0.3326, 0.548], ["N", 0.0, 0.5, 0.5344], ["N", 0.1667, 0.8333, 0.5344], ["N", 0.0, 0.0, 0.5344], ["N", 0.1667, 0.3333, 0.5344], ["N", 0.3333, 0.6667, 0.5344], ["N", 0.3333, 0.1667, 0.5344], ["N", 0.5, 0.5, 0.5344], ["N", 0.6667, 0.8333, 0.5344], ["N", 0.5, 0.0, 0.5344], ["N", 0.6667, 0.3333, 0.5344], ["N", 0.8333, 0.6667, 0.5344], ["N", 0.8333, 0.1667, 0.5344], ["Ga", 0.0, 0.5, 0.4923], ["Ga", 0.1667, 0.8333, 0.4923], ["Ga", 0.0, 0.0, 0.4923], ["Ga", 0.1667, 0.3333, 0.4923], ["Ga", 0.3333, 0.6667, 0.4923], ["Ga", 0.3333, 0.1667, 0.4923], ["Ga", 0.5, 0.5, 0.4923], ["Ga", 0.6667, 0.8333, 0.4923], ["Ga", 0.5, 0.0, 0.4923], ["Ga", 0.6667, 0.3333, 0.4923], ["Ga", 0.8333, 0.6667, 0.4923], ["Ga", 0.8333, 0.1667, 0.4923], ["N", 0.1667, 0.6667, 0.4785], ["N", 0.3333, 1.0, 0.4785], ["N", 0.1667, 0.1667, 0.4785], ["N", 0.3333, 0.5, 0.4785], ["N", 0.5, 0.8333, 0.4785], ["N", 0.5, 0.3333, 0.4785], ["N", 0.6667, 0.6667, 0.4785], ["N", 0.8333, 1.0, 0.4785], ["N", 0.6667, 0.1667, 0.4785], ["N", 0.8333, 0.5, 0.4785], ["N", 0.0, 0.8333, 0.4785], ["N", 1.0, 0.3333, 0.4785], ["Ga", 0.1667, 0.6667, 0.4363], ["Ga", 0.3333, 1.0, 0.4363], ["Ga", 0.1667, 0.1667, 0.4363], ["Ga", 0.3333, 0.5, 0.4363], ["Ga", 0.5, 0.8333, 0.4363], ["Ga", 0.5, 0.3333, 0.4363], ["Ga", 0.6667, 0.6667, 0.4363], ["Ga", 0.8333, 1.0, 0.4363], ["Ga", 0.6667, 0.1667, 0.4363], ["Ga", 0.8333, 0.5, 0.4363], ["Ga", 0.0, 0.8333, 0.4363], ["Ga", 1.0, 0.3333, 0.4363], ["N", 0.0, 0.5, 0.4226], ["N", 0.1667, 0.8333, 0.4226], ["N", 0.0, 0.0, 0.4226], ["N", 0.1667, 0.3333, 0.4226], ["N", 0.3333, 0.6667, 0.4226], ["N", 0.3333, 0.1667, 0.4226], ["N", 0.5, 0.5, 0.4226], ["N", 0.6667, 0.8333, 0.4226], ["N", 0.5, 0.0, 0.4226], ["N", 0.6667, 0.3333, 0.4226], ["N", 0.8333, 0.6667, 0.4226], ["N", 0.8333, 0.1667, 0.4226], ["Ga", 0.0, 0.5, 0.3804], ["Ga", 0.1667, 0.8333, 0.3804], ["Ga", 0.0, 0.0, 0.3804], ["Ga", 0.1667, 0.3333, 0.3804], ["Ga", 0.3333, 0.6667, 0.3804], ["Ga", 0.3333, 0.1667, 0.3804], ["Ga", 0.5, 0.5, 0.3804], ["Ga", 0.6667, 0.8333, 0.3804], ["Ga", 0.5, 0.0, 0.3804], ["Ga", 0.6667, 0.3333, 0.3804], ["Ga", 0.8333, 0.6667, 0.3804], ["Ga", 0.8333, 0.1667, 0.3804], ["N", 0.1667, 0.6667, 0.3666], ["N", 0.3333, 1.0, 0.3666], ["N", 0.1667, 0.1667, 0.3666], ["N", 0.3333, 0.5, 0.3666], ["N", 0.5, 0.8333, 0.3666], ["N", 0.5, 0.3333, 0.3666], ["N", 0.6667, 0.6667, 0.3666], ["N", 0.8333, 1.0, 0.3666], ["N", 0.6667, 0.1667, 0.3666], ["N", 0.8333, 0.5, 0.3666], ["N", 0.0, 0.8333, 0.3666], ["N", 1.0, 0.3333, 0.3666], ["H", 0.3333, 1.0, 0.3447], ["H", 0.1667, 0.1667, 0.3447], ["H", 0.3333, 0.5, 0.3447], ["H", 0.5, 0.8333, 0.3447], ["H", 0.6667, 0.6667, 0.3447], ["H", 0.6667, 0.1667, 0.3447], ["H", 0.8333, 0.5, 0.3447], ["H", 0.0, 0.8333, 0.3447], ["H", 1.0, 0.3333, 0.3447], ["Ga", 0.0042, 0.5033, 0.9989], ["Ga", 0.1711, 0.8337, 0.9973], ["Ga", 0.0018, 0.0034, 0.0003], ["Ga", 0.1707, 0.3388, 0.9976], ["Ga", 0.3398, 0.6703, 0.0004], ["Ga", 0.3337, 0.1661, 0.002], ["Ga", 0.501, 0.498, 0.0002], ["Ga", 0.672, 0.838, 0.0016], ["Ga", 0.5052, 0.0021, 0.9999], ["Ga", 0.6681, 0.3318, 0.0026], ["Ga", 0.8331, 0.6682, 0.9989], ["Ga", 0.8383, 0.1692, 0.0002], ["N", 0.1715, 0.6701, 0.0127], ["N", 0.3345, 0.9985, 0.0135], ["N", 0.1686, 0.1715, 0.0135], ["N", 0.3364, 0.5016, 0.0133], ["N", 0.5041, 0.8352, 0.0146], ["N", 0.501, 0.3328, 0.0146], ["N", 0.6672, 0.6662, 0.0134], ["N", 0.8378, 0.0025, 0.015], ["N", 0.6714, 0.168, 0.0145], ["N", 0.8361, 0.5031, 0.0133], ["N", 0.0031, 0.8337, 0.0122], ["N", 0.0067, 0.3399, 0.0135], ["Ga", 0.1672, 0.6674, 0.0552], ["Ga", 0.3332, 0.9989, 0.0556], ["Ga", 0.1664, 0.168, 0.0556], ["Ga", 0.333, 0.4997, 0.0555], ["Ga", 0.5004, 0.8336, 0.0561], ["Ga", 0.4999, 0.3334, 0.0564], ["Ga", 0.6668, 0.6665, 0.0557], ["Ga", 0.8342, 0.0007, 0.0563], ["Ga", 0.6674, 0.1662, 0.0561], ["Ga", 0.8345, 0.5011, 0.0556], ["Ga", 0.0008, 0.8333, 0.055], ["Ga", 0.0015, 0.3346, 0.0553], ["N", 0.0, 0.5, 0.0697], ["N", 0.1667, 0.8333, 0.0697], ["N", 0.0, 0.0, 0.0697], ["N", 0.1667, 0.3333, 0.0697], ["N", 0.3333, 0.6667, 0.0697], ["N", 0.3333, 0.1667, 0.0697], ["N", 0.5, 0.5, 0.0697], ["N", 0.6667, 0.8333, 0.0697], ["N", 0.5, 0.0, 0.0697], ["N", 0.6667, 0.3333, 0.0697], ["N", 0.8333, 0.6667, 0.0697], ["N", 0.8333, 0.1667, 0.0697], ["Ga", 0.0, 0.5, 0.1118], ["Ga", 0.1667, 0.8333, 0.1118], ["Ga", 0.0, 0.0, 0.1118], ["Ga", 0.1667, 0.3333, 0.1118], ["Ga", 0.3333, 0.6667, 0.1118], ["Ga", 0.3333, 0.1667, 0.1118], ["Ga", 0.5, 0.5, 0.1118], ["Ga", 0.6667, 0.8333, 0.1118], ["Ga", 0.5, 0.0, 0.1118], ["Ga", 0.6667, 0.3333, 0.1118], ["Ga", 0.8333, 0.6667, 0.1118], ["Ga", 0.8333, 0.1667, 0.1118], ["N", 0.1667, 0.6667, 0.1256], ["N", 0.3333, 1.0, 0.1256], ["N", 0.1667, 0.1667, 0.1256], ["N", 0.3333, 0.5, 0.1256], ["N", 0.5, 0.8333, 0.1256], ["N", 0.5, 0.3333, 0.1256], ["N", 0.6667, 0.6667, 0.1256], ["N", 0.8333, 1.0, 0.1256], ["N", 0.6667, 0.1667, 0.1256], ["N", 0.8333, 0.5, 0.1256], ["N", 0.0, 0.8333, 0.1256], ["N", 1.0, 0.3333, 0.1256], ["Ga", 0.1667, 0.6667, 0.1678], ["Ga", 0.3333, 1.0, 0.1678], ["Ga", 0.1667, 0.1667, 0.1678], ["Ga", 0.3333, 0.5, 0.1678], ["Ga", 0.5, 0.8333, 0.1678], ["Ga", 0.5, 0.3333, 0.1678], ["Ga", 0.6667, 0.6667, 0.1678], ["Ga", 0.8333, 1.0, 0.1678], ["Ga", 0.6667, 0.1667, 0.1678], ["Ga", 0.8333, 0.5, 0.1678], ["Ga", 0.0, 0.8333, 0.1678], ["Ga", 1.0, 0.3333, 0.1678], ["N", 0.0, 0.5, 0.1815], ["N", 0.1667, 0.8333, 0.1815], ["N", 0.0, 0.0, 0.1815], ["N", 0.1667, 0.3333, 0.1815], ["N", 0.3333, 0.6667, 0.1815], ["N", 0.3333, 0.1667, 0.1815], ["N", 0.5, 0.5, 0.1815], ["N", 0.6667, 0.8333, 0.1815], ["N", 0.5, 0.0, 0.1815], ["N", 0.6667, 0.3333, 0.1815], ["N", 0.8333, 0.6667, 0.1815], ["N", 0.8333, 0.1667, 0.1815], ["Ga", 0.0, 0.5, 0.2237], ["Ga", 0.1667, 0.8333, 0.2237], ["Ga", 0.0, 0.0, 0.2237], ["Ga", 0.1667, 0.3333, 0.2237], ["Ga", 0.3333, 0.6667, 0.2237], ["Ga", 0.3333, 0.1667, 0.2237], ["Ga", 0.5, 0.5, 0.2237], ["Ga", 0.6667, 0.8333, 0.2237], ["Ga", 0.5, 0.0, 0.2237], ["Ga", 0.6667, 0.3333, 0.2237], ["Ga", 0.8333, 0.6667, 0.2237], ["Ga", 0.8333, 0.1667, 0.2237], ["N", 0.1667, 0.6667, 0.2375], ["N", 0.3333, 1.0, 0.2375], ["N", 0.1667, 0.1667, 0.2375], ["N", 0.3333, 0.5, 0.2375], ["N", 0.5, 0.8333, 0.2375], ["N", 0.5, 0.3333, 0.2375], ["N", 0.6667, 0.6667, 0.2375], ["N", 0.8333, 1.0, 0.2375], ["N", 0.6667, 0.1667, 0.2375], ["N", 0.8333, 0.5, 0.2375], ["N", 0.0, 0.8333, 0.2375], ["N", 1.0, 0.3333, 0.2375], ["H", 0.3333, 1.0, 0.2594], ["H", 0.1667, 0.1667, 0.2594], ["H", 0.3333, 0.5, 0.2594], ["H", 0.5, 0.8333, 0.2594], ["H", 0.6667, 0.6667, 0.2594], ["H", 0.6667, 0.1667, 0.2594], ["H", 0.8333, 0.5, 0.2594], ["H", 0.0, 0.8333, 0.2594], ["H", 1.0, 0.3333, 0.2594], ["O", 0.3686, 0.8498, 0.9133], ["O", 0.8784, 0.0494, 0.8477], ["O", 0.7111, 0.5406, 0.7978], ["Sn", 0.1564, 0.0626, 0.7618], ["Hf", 0.49, 0.1057, 0.7792], ["Sn", 0.1656, 0.9981, 0.9373], ["O", 0.2875, 0.5009, 0.7388], ["O", 0.0043, 0.1821, 0.6978], ["Sn", 0.2662, 0.7293, 0.7831], ["O", 0.9811, 0.4887, 0.6435], ["O", 0.4944, 0.2849, 0.8618], ["O", 0.661, 0.3375, 0.9625], ["Hf", 0.4885, 0.6688, 0.7413], ["Hf", 0.1978, 0.8938, 0.8346], ["O", 0.9976, 0.3855, 0.7567], ["O", 0.9662, 0.7687, 0.841], ["O", 0.8297, 0.3311, 0.6939], ["Sn", 0.9531, 0.723, 0.8819], ["O", 0.66, 0.1953, 0.7513], ["O", 0.8768, 0.1804, 0.9626], ["O", 0.1246, 0.6947, 0.8159], ["O", 0.3321, 0.1576, 0.9618], ["O", 0.4776, 0.9769, 0.6451], ["O", 0.3567, 0.3486, 0.6954], ["Sn", 0.7704, 0.6475, 0.7593], ["O", 0.8382, 0.8254, 0.6899], ["O", 0.1659, 0.1515, 0.9141], ["Hf", 0.0089, 0.1883, 0.9347], ["Hf", 0.8114, 0.4871, 0.6722], ["Hf", 0.0031, 0.5327, 0.7295], ["O", 0.3349, 0.6725, 0.6437], ["O", 0.0005, 0.6414, 0.6887], ["O", 0.5394, 0.5487, 0.7653], ["Sn", 0.8092, 0.099, 0.8818], ["O", 0.1769, 0.838, 0.956], ["O", 0.5237, 0.0032, 0.9615], ["Sn", 0.3624, 0.5202, 0.9337], ["Sn", 0.6085, 0.4901, 0.8746], ["Sn", 0.0106, 0.8539, 0.6681], ["O", 0.7137, 0.0053, 0.6967], ["O", 0.7708, 0.4857, 0.8523], ["O", 0.1849, 0.3538, 0.9569], ["Sn", 0.8509, 0.9735, 0.7215], ["O", 0.3475, 0.1087, 0.7541], ["Hf", 0.8382, 0.218, 0.7801], ["O", 0.3893, 0.1237, 0.9095], ["O", 0.2008, 0.2926, 0.8556], ["O", 0.1735, 0.9716, 0.692], ["O", 0.6594, 0.4125, 0.9119], ["O", 0.1554, 0.7762, 0.8803], ["O", 0.3587, 0.1631, 0.6446], ["O", 0.8559, 0.9913, 0.913], ["O", 0.8088, 0.1699, 0.6424], ["Sn", 0.9689, 0.2853, 0.666], ["O", 0.228, 0.5502, 0.9112], ["O", 0.4156, 0.3984, 0.9056], ["O", 0.1501, 0.2323, 0.7482], ["Sn", 0.8243, 0.4954, 0.9402], ["O", 0.6684, 0.3656, 0.643], ["O", 0.9488, 0.7323, 0.7803], ["O", 0.7111, 0.7776, 0.7416], ["O", 0.0147, 0.2321, 0.8009], ["O", 0.6258, 0.9903, 0.9039], ["Sn", 0.4887, 0.305, 0.9375], ["O", 0.3877, 0.9804, 0.851], ["Sn", 0.0714, 0.1331, 0.8317], ["Sn", 0.5264, 0.8559, 0.9388], ["Sn", 0.4836, 0.3405, 0.6675], ["Hf", 0.3522, 0.009, 0.6766], ["O", 0.1629, 0.0338, 0.8582], ["O", 0.5271, 0.5414, 0.8422], ["O", 0.1521, 0.8147, 0.6437], ["O", 0.5138, 0.51, 0.6436], ["O", 0.3019, 0.32, 0.7964], ["Sn", 0.1607, 0.64, 0.6642], ["Sn", 0.9073, 0.6004, 0.8137], ["O", 0.1078, 0.466, 0.6934], ["O", 0.6608, 0.13, 0.8055], ["O", 0.689, 0.852, 0.9622], ["O", 0.5238, 0.2668, 0.8046], ["O", 0.0004, 0.529, 0.9594], ["Sn", 0.6616, 0.155, 0.7099], ["O", 0.8366, 0.6705, 0.6457], ["O", 0.2781, 0.5668, 0.7965], ["O", 0.8255, 0.5312, 0.735], ["O", 0.8237, 0.0775, 0.7533], ["O", 0.6361, 0.8143, 0.6444], ["O", 0.1245, 0.0209, 0.8041], ["O", 0.5188, 0.2061, 0.6907], ["O", 0.8532, 0.3932, 0.8084], ["Sn", 0.1937, 0.3407, 0.7106], ["O", 0.1484, 0.6865, 0.7487], ["O", 0.8087, 0.6576, 0.9581], ["O", 0.5513, 0.699, 0.9202], ["O", 0.003, 0.9895, 0.6426], ["O", 0.991, 0.8473, 0.9163], ["Hf", 0.5059, 0.8513, 0.6744], ["O", 0.4796, 0.4644, 0.9602], ["Sn", 0.1813, 0.3856, 0.7777], ["Sn", 0.5006, 0.4463, 0.8046], ["Hf", 0.1726, 0.6855, 0.9196], ["O", 0.1418, 0.3402, 0.6441], ["O", 0.9955, 0.9391, 0.7387], ["Sn", 0.6755, 0.2861, 0.8339], ["O", 0.3599, 0.6773, 0.9602], ["O", 0.956, 0.576, 0.9074], ["O", 0.6573, 0.5125, 0.6887], ["O", 0.4484, 0.799, 0.7609], ["O", 0.7539, 0.6775, 0.8924], ["O", 0.5221, 0.6967, 0.6967], ["O", 0.6753, 0.1712, 0.8674], ["Hf", 0.7831, 0.8015, 0.9291], ["Sn", 0.478, 0.0258, 0.8878], ["O", 0.3302, 0.9265, 0.7969], ["Sn", 0.6614, 0.6786, 0.6691], ["Sn", 0.2961, 0.2161, 0.8787], ["O", 0.4837, 0.9806, 0.7047], ["O", 0.0137, 0.0109, 0.9604], ["O", 0.3037, 0.7935, 0.687], ["O", 0.9511, 0.2623, 0.9025]]}, "definitions": "The barrier for holes is the channel's valence edge less the insulator's, and that for electrons is the insulator's conduction edge less the channel's. By our own rule, the glass's valence edge passes over one filled level for every 20 anions, which in oxides usually puts it 0.2 to 0.7 eV under the highest, and with nitrogen can put it further. Its conduction edge passes over up to as many empty levels that are spread over fewer than ten atoms.", "run_times": ["r²SCAN and HSE06 on the channel's crystal (4 atoms): 11 s on 16 vCPUs (Intel Xeon).", "melt, quench and vibrations of the glass with PET-MAD, 6 runs (108 atoms): 1,080 to 2,006 s each on 4 vCPUs (AMD EPYC, Intel Xeon).", "r²SCAN relaxation of the glass in the DFT code, 6 runs (108 atoms): 212 to 473 s each on 16 vCPUs (Intel Xeon).", "levels of the glass in the DFT code, once with HSE06 and twice with dielectric-dependent PBE0, 6 runs (108 atoms): 682 to 1,866 s each on 16 vCPUs (Intel Xeon).", "melt and quench of the insulator on the channel with PET-MAD, 10 runs (288 atoms): 807 to 1,310 s each on 16 vCPUs (AMD EPYC, Intel Xeon).", "r²SCAN relaxation of the stack in the DFT code, 10 runs (378 atoms): 413 to 1,434 s each on 16 vCPUs (Intel Xeon)."]}